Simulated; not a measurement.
{"formula": "Ba2HfVO6", "space_group": "I4/mmm", "property": "band gap", "method": {"name": "HSE06, without phonons or spin–orbit coupling, but for the values that name the coupling", "program": "dft", "known_error": "In our tests on seven magnetic oxides of Ti or V, HSE06's gap was 0.9 to 2.2 eV wider than the measured one."}, "notes": ["Whether the gap is direct is judged in the zone of the magnetic cell, which is twice as large as the crystal's primitive cell and folds its bands.", "HSE06 can hold up moments and open a false gap in a compound that is really a metal, as many with one d electron or a mixed valence are.", "That is with the moments along c, and is only an estimate, since a magnet's band edges may be other states in the two methods.", "The remaining notes are on the crystal's structure and ground state.", "r²SCAN+U can choose the wrong magnetic order, or give one to a crystal that really has none.", "A U can give moments to a compound with one d electron that really has none, as it does the metal SrVO₃, and VO₂, whose ions really pair."], "caution": "The crystal's structure or ground state is in some doubt; see the notes after the results.", "values": {"band_gap_eV": 2.3, "gap_type": "direct", "least_direct_gap_eV": 2.3, "band_gap_with_spin_orbit_eV": 2.3, "sizes_of_the_largest_moments_within_atomic_spheres_μB": {"V": 0.79}}, "structure": {"cell": {"a": 5.791, "c": 7.991}, "sites": [["Ba", "4d", 0, 0.5, 0.25], ["Hf", "2a", 0, 0, 0], ["V", "2b", 0, 0, 0.5], ["O", "4e", 0, 0, 0.2649], ["O", "8h", 0.2538, 0.2538, 0]], "relaxed_in": "r²SCAN+U (U = 1 eV on V)", "starting_structure": "a calculated one from the Alexandria database"}, "ground_state": {"method": "r²SCAN+U", "program": "dft", "energy_above_hull_meV_per_atom": 45, "band_gap_eV": 0.83, "band_gap_with_spin_orbit_eV": 0.82, "magnetic_order": "antiferromagnetic"}, "notes_on_the_results": {"notes": ["Spin–orbit coupling doesn't change the gap in r²SCAN+U on this structure, and so is taken not to change HSE06's.", "The remaining notes are on the crystal's structure and ground state.", "The lowest calculated mixture of competing phases rests on the fitted energy of V, with which that metal's compounds are usually off by 0.1 eV for each of its atoms, and seldom by over 0.3. Alloys and other metal-rich compounds of V are left out in r²SCAN+U, and one of them might lower the mixture."]}, "run_times": {"this_property": ["HSE06 single point with band energies (20 atoms, 32 k-points, bands at 1 k-point, spin-polarised): 33 s on 16 vCPUs (AMD EPYC)."]}}